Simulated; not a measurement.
{"formula": "InSn", "space_group": "Cmmm", "property": "Mössbauer parameters", "of": {"nucleus": "119Sn"}, "method": {"name": "r²SCAN", "program": "dft", "known_error": "In our tests its isomer shifts missed 27 measured ones by 0.12 mm/s on average, and its splittings were typically a quarter off, and too large for tin(II)."}, "notes": ["The parameters are for atoms at rest. Velocities are for the γ ray of 23.87 keV. The splitting has the sign of eQVzz, for the excited level's tabulated quadrupole moment Q of −132 mb (Stone, IAEA, INDC(NDS)-0833, 2021).", "The isomer shift is against CaSnO₃ or SnO₂, from the density at the nucleus by a straight line that is fitted to the measured shifts of 27 sites. How well it ranks similar crystals hasn't been tested.", "Spin–orbit coupling is left out, which can move the gradients at and beside In and Sn. In our tests it moved some heavy elements' by next to nothing, and Bi's in Bi₂Se₃ by over half.", "The remaining notes are on the crystal's structure and ground state.", "r²SCAN puts grey tin, the reference for Sn, about 0.1 eV per atom too far below white tin, the metal (against the real difference in Mehl et al., arXiv:2010.07168). So a metal's formation energy can be about 0.1 eV too high for each Sn atom, as our fit to measured intermetallics also finds, with a wide scatter. That changes its energy above the hull only where elemental Sn is a competing phase."], "structure": {"cell": {"a": 4.499, "b": 5.344, "c": 4.481}, "sites": [["In", "2a", 0, 0, 0], ["Sn", "2c", 0.5, 0, 0.5]], "relaxed_in": "r²SCAN", "starting_structure": "a calculated one from the Alexandria database"}, "values": {"sites": {"Sn": {"isomer_shift_mm_per_s": 2.86, "quadrupole_splitting_mm_per_s": -0.46, "Vzz_1e21_V_per_m2": 5.51, "asymmetry": 0.27, "Vzz_axis": "along b"}}}, "ground_state": {"method": "r²SCAN", "program": "dft", "energy_above_hull_meV_per_atom": 118, "magnetic_order": "none"}, "notes_on_the_results": {"notes": ["By Löwdin's projections, Sn's valence shell holds 1.60 s and 2.28 p electrons, of which the p orbital along the axis of Vzz holds 0.72 electrons, and the two across it 0.78 each on average. These counts move charge from anions to cations, so they compare only between sites with like neighbours, and to about 0.03 electron. In our tests an imbalance of under 0.2 electron followed the gradient poorly. In a few test crystals an s electron was worth about +3.6 mm/s of shift, and a p electron −0.4.", "The remaining notes are on the crystal's structure and ground state.", "The crystal's relaxation began in space group P2/m with 2 atoms in the primitive cell, and ended within 0.03 Å of the higher symmetry of space group Cmmm."]}, "run_times": {"this_property": ["r²SCAN single point with electric field gradients (2 atoms, 18,750 k-points): 16 s on 16 vCPUs (Intel Xeon).", "r²SCAN single point with electric field gradients (2 atoms, 7,220 k-points): 11 s on 4 vCPUs (AMD EPYC).", "r²SCAN single point (2 atoms, 4,050 k-points): 22 s on 4 vCPUs (Intel Xeon).", "Together these used 6.5 vCPU-minutes."]}}